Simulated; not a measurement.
{"material": "amorphous Ge₄₆Te₅₄ oxide", "nominal_atomic_percent": {"Ge": 15.33, "O": 66.67, "Te": 18.0}, "how_its_cells_were_made": "The learned potential PET-MAD-S 1.6 cooled 6 melts of about 100 atoms (starting temperature 3200 to 3700 K) at 70 to 81 K/ps, with its pressure corrected to DFT's, to 45% of their starting temperature, and then to 300 K in a few ps. VASP, in r²SCAN+rVV10 without spin, then relaxed each glass's atoms and volume at 0 K. Springs kept the hot anions from pairing. So fast a quench leaves more disorder than a real glass has, and the composition may really crystallise or unmix.", "cells": 6, "density": {"method": "The volume that VASP's r²SCAN+rVV10 gave after the learned potential's quench.", "known_error": "It was 4% from the measured density (root mean square) in 45 oxide glasses and dense films.", "g_per_cm3": 4.97}, "thermal_conductivity": {"method": "Calculated by the harmonic theory of Allen and Feldman, in r²SCAN+rVV10 without spin, by our plane-wave PAW DFT code. That relaxed each cell's atoms again at its volume, to 0.003 eV/Å, and found its force constants by perturbation theory, at 500 eV and Γ. They were interpolated to 4×4×4 wavevectors, with the long-ranged forces of the Born charges. A mode's diffusivity sums its couplings to the others by the heat flux, and we gave that sum's delta function a Gaussian's standard deviation of 0.96 to 1 meV, which is four spacings of the lower half of the modes. The modes have Bose–Einstein statistics, and the structure is frozen at every temperature. Anharmonicity, the long free paths of sound waves, any electrons' heat and a film's interfaces are left out.", "known_error": "It usually reads low, and it failed its check on films. For about 55 bulk oxide glasses at room temperature, it gave a median 0.8 of the measured value, and 0.65 to 1.1 for eight in ten. About a quarter of those were measured as diffusivities, which we multiplied by our own heat capacities. For 19 oxide and nitride films the median was 0.8 too, but that range was 0.5 to 1.6, and it predicted the changes between one laboratory's films no better than assuming none. In–Zn and In–Ga–Zn oxides read 0.45 to 0.75, and no oxide of Hf or Zr could be checked. Other temperatures are nearly unchecked, and the cold values can be much lower still, as Si₃N₄'s was at 100 K.", "numerical_tests": "In tests on three to fourteen oxide cells each, other k-points, a higher cutoff or HSE06 moved the value at 300 K by under 2%. Twice the atoms moved Al₂O₃'s by 2%, and SiO₂'s by −1 ± 8%. VASP's force constants, with our own sum, agreed within 3% in two cells.", "at_300_k_w_per_m_k": 0.508, "its_standard_error_over_the_cells": 0.02, "by_cell_at_300_k_w_per_m_k": {"1": 0.5, "2": 0.48, "3": 0.47, "4": 0.488, "5": 0.548, "6": 0.56}, "thermal_diffusivity_at_300_k_mm2_per_s": 0.246, "by_temperature_w_per_m_k": {"100 K": 0.301, "150 K": 0.383, "200 K": 0.438, "250 K": 0.478, "300 K": 0.508, "400 K": 0.546, "500 K": 0.569, "600 K": 0.583}}, "minimum_thermal_conductivity": {"method": "Cahill and Pohl's formula, for comparison, with the speeds of sound from Voigt's averages of VASP's r²SCAN+rVV10 elastic constants. For those a learned potential proposed how the ions follow a strain.", "known_error": "For about 75 oxides and nitrides, the value at 300 K was a median 1.0 times the measured one, and 0.7 to 1.6 for eight in ten. Such cells' Young's moduli average about a fifth under the measured ones, so the speeds are probably a tenth low.", "longitudinal_and_transverse_speeds_km_per_s": [3.44, 1.95], "at_300_k_w_per_m_k": 0.64, "at_high_temperature_w_per_m_k": 0.67}, "thermodynamics": {"method": "Our harmonic sums over the same r²SCAN+rVV10 modes of our DFT code, at constant volume.", "known_error": "They weren't checked against measurements. They leave out anharmonicity, expansion, the glass transition and the configurational entropy.", "heat_capacity_j_per_g_k": {"100 K": 0.192, "150 K": 0.272, "200 K": 0.333, "250 K": 0.379, "300 K": 0.415, "400 K": 0.463, "500 K": 0.491, "600 K": 0.509}, "vibrational_entropy_at_300_k_j_per_k_and_mole_of_atoms": 21.6, "zero_point_energy_mev_per_atom": 69.6}, "vibrations": {"method": "Our sums over the same harmonic r²SCAN+rVV10 modes and Allen–Feldman diffusivities of our DFT code, with the cells pooled. A participation ratio is 1 where all atoms share a mode's energy equally.", "known_error": "They weren't checked against measurements. In four cells of various glasses, VASP's wavenumbers agreed within about 5 cm⁻¹ (root mean square). So small a cell describes the lowest band poorly, and overstates a localised mode's participation ratio.", "columns": ["per cent of the modes", "their mean diffusivity in mm²/s", "per cent of the conductivity at 300 K", "their mean participation ratio at Γ", "per cent of the infrared intensity at Γ, by the Born charges of every cell"], "by_wavenumber_per_cm": {"0 to 50": [3.9, 0.561, 11.9, 0.26, 0.3], "50 to 100": [9.5, 0.387, 19.9, 0.31, 1.1], "100 to 150": [8.6, 0.293, 13.4, 0.37, 1.7], "150 to 200": [9.2, 0.248, 11.7, 0.42, 3.5], "200 to 250": [9.5, 0.235, 11.1, 0.42, 5.5], "250 to 300": [8.4, 0.217, 8.6, 0.38, 6.7], "300 to 350": [6.4, 0.192, 5.5, 0.34, 5.9], "350 to 400": [4.9, 0.165, 3.4, 0.24, 6.3], "400 to 450": [4.4, 0.127, 2.1, 0.17, 4.8], "450 to 500": [5.0, 0.126, 2.2, 0.16, 6.5], "500 to 550": [4.3, 0.104, 1.5, 0.13, 5.3], "550 to 600": [3.5, 0.124, 1.3, 0.12, 7.0], "600 to 650": [2.7, 0.14, 1.0, 0.1, 6.5], "650 to 700": [3.5, 0.148, 1.3, 0.13, 9.5], "700 to 750": [4.2, 0.201, 1.8, 0.16, 10.6], "750 to 800": [3.9, 0.197, 1.5, 0.16, 7.6], "800 to 850": [3.5, 0.182, 1.1, 0.14, 6.4], "850 to 900": [2.8, 0.119, 0.5, 0.09, 3.1], "900 to 950": [1.2, 0.06, 0.1, 0.05, 1.2], "950 to 1000": [0.4, 0.017, 0.0, 0.03, 0.5]}}, "dielectric_response": {"method": "Perturbation theory in r²SCAN+rVV10 by our DFT code, on a shifted 2×2×2 mesh, with the ions' part from the harmonic modes at Γ. One soft mode can dominate that part in a cell, so these are medians over every cell.", "known_error": "These weren't themselves checked against measurements. In 356 oxide cells both constants were a median 2% above those of a method in VASP, whose static constant erred by about 25% against measured oxides. That one was 1.6 to 1.8 times too high for five of nine films with much La or Zr, and only 0.4 to 0.6 of the four highest measured constants, those of Nb₂O₅, SrTa₂O₆, LaLuO₃ and a bismuth borate.", "electronic_dielectric_constant": 3.81, "static_dielectric_constant": 13.7, "mean_born_charges_e": {"Ge": 3.71, "O": -1.97, "Te": 4.15}}, "run_times": ["r²SCAN+rVV10 relaxation, perturbation theory with a field and Allen–Feldman sums in our DFT code, 6 runs (99 to 102 atoms): 680 to 874 s each on 16 vCPUs (AMD EPYC)."]}